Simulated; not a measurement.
{"formula": "YSc2Ga2", "space_group": "P4/mbm", "property": "plasma frequency and Fermi velocity", "method": {"name": "r²SCAN", "program": "The DFT code and BoltzTraP2 26.3.1", "known_error": "In our tests on 28 metals, its plasma frequencies missed the measured ones by 13% in the median and were mostly too high, most of all in the magnets Fe and FeSn, at 1.7 and 2.6 times the measured."}, "notes": ["BoltzTraP2 interpolated the bands from 250 irreducible k-points. The sums over the Fermi surface are at 300 K, without spin–orbit coupling. The plasma frequency is Drude's, unscreened. All electrons are taken to have one mean free path λ, which isn't calculated. Correlations that make electrons heavier are left out.", "These are the figures of the magnetic order that is given, and can change much with that order."], "caution": "The crystal's structure or ground state is in some doubt; see the notes after the results.", "structure": {"cell": {"a": 8.143, "c": 3.32}, "sites": [["Y", "2a", 0, 0, 0], ["Sc", "4h", 0.141, 0.641, 0.5], ["Ga", "4g", 0.3374, 0.8374, 0]], "relaxed_in": "r²SCAN", "starting_structure": "a calculated one from the Alexandria database"}, "values": {"plasma_frequency_eV": 2.76, "rms_fermi_velocity_1e5_m_per_s": 3.96, "resistivity_times_mean_free_path_1e-16_ohm_m2": 28.0, "lowest_plasma_frequency_eV": 1.86, "highest_plasma_frequency_eV": 3.99, "resistivity_times_mean_free_path_along_best_axis_1e-16_ohm_m2": 15.2, "resistivity_times_mean_free_path_along_worst_axis_1e-16_ohm_m2": 48.3, "spin_polarisation_of_current_percent": -15}, "ground_state": {"method": "r²SCAN", "program": "dft", "energy_above_hull_meV_per_atom": 120, "magnetic_order": "ferromagnetic", "kind_of_order_is_decided_in_this_method": false}, "notes_on_the_results": {"notes": ["The plasma frequency is 1.86 eV in the ab plane and 3.99 along c, with a root mean square of 2.76.", "The resistivity times λ is 48.3 × 10⁻¹⁶ Ω m² in the ab plane and 15.2 along c, with a harmonic mean of 28.0.", "The mean plasma frequency is 1.80 eV for the majority spin and 2.09 eV for the minority spin, which add in squares. In these sums the two spins have 0.18 and 0.23 states per eV and atom, with root-mean-square velocities of 3.86 and 4.03 × 10⁵ m/s. With one relaxation time, the current's spin polarisation is 15%, in favour of the minority spin.", "The remaining notes are on the crystal's structure and ground state.", "The magnetic order is undecided, since the lowest states are too close to rank with confidence. DFT often gives a metal weak moments that the real one lacks, so this one's may not be real."]}, "run_times": {"this_property": ["r²SCAN single point with band energies, 5 runs (10 atoms, 400 k-points, spin-polarised): from 14 s (bands at 110 k-points) to 29 s (bands at 320 k-points) on 16 vCPUs (AMD EPYC), summing to 1.8 min.", "BoltzTraP2, band interpolation and Boltzmann transport, 3 runs (10 atoms, 19 bands): from 4 s (48 irreducible k-points) to 7 s (250 irreducible k-points) on 4 vCPUs (AMD EPYC), summing to 16 s.", "Together these used 30 vCPU-minutes."]}}